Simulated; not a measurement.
{"formula": "Ti12Zn3Sn", "space_group": "Pmmm", "property": "Mössbauer parameters", "of": {"nucleus": "119Sn"}, "method": {"name": "r²SCAN", "program": "dft", "known_error": "In our tests its isomer shifts missed 27 measured ones by 0.12 mm/s on average, and its splittings were typically a quarter off, and too large for tin(II)."}, "notes": ["The parameters are for atoms at rest. Velocities are for the γ ray of 23.87 keV. The splitting has the sign of eQVzz, for the excited level's tabulated quadrupole moment Q of −132 mb (Stone, IAEA, INDC(NDS)-0833, 2021).", "The hyperfine field rests on the calculated magnetic order, leaves out its orbital and dipolar parts, and isn't given as a value. At Sb in Pd₂MnSb it was 15% too large (Phys. Rev. C 13, OSTI 7362589).", "The isomer shift is against CaSnO₃ or SnO₂, from the density at the nucleus by a straight line that is fitted to the measured shifts of 27 sites. How well it ranks similar crystals hasn't been tested.", "Spin–orbit coupling is left out, which can move the gradients at and beside Sn. In our tests it moved some heavy elements' by next to nothing, and Bi's in Bi₂Se₃ by over half.", "The gradients are those of the magnetic state, whose order, uneven filling of the orbitals or slight distortion can give a site a gradient or an asymmetry that the structure's symmetry forbids."], "caution": "The crystal's structure or ground state is in some doubt; see the notes after the results.", "values": {"sites": {"Sn": {"isomer_shift_mm_per_s": 1.55, "quadrupole_splitting_mm_per_s": -0.14, "Vzz_1e21_V_per_m2": 1.64, "asymmetry": 0.27, "Vzz_axis": "along c", "contact_hyperfine_field_T": null}}}, "structure": {"cell": {"a": 5.091, "b": 5.098, "c": 10.199}, "sites": [["Ti", "2i", 0.2503, 0, 0], ["Ti", "2j", 0.2426, 0, 0.5], ["Ti", "2r", 0, 0.5, 0.1225], ["Ti", "2r", 0, 0.5, 0.3686], ["Ti", "4v", 0.5, 0.2484, 0.2436], ["Zn", "1f", 0.5, 0.5, 0], ["Zn", "2q", 0, 0, 0.2497], ["Sn", "1h", 0.5, 0.5, 0.5]], "relaxed_in": "r²SCAN", "starting_structure": "a calculated one from the Alexandria database"}, "ground_state": {"method": "r²SCAN", "program": "dft", "energy_above_hull_meV_per_atom": 21, "magnetic_order": "antiferromagnetic"}, "notes_on_the_results": {"notes": ["At Sn the calculation gives a contact hyperfine field of zero.", "By Löwdin's projections, Sn's valence shell holds 1.36 s and 3.49 p electrons, of which the p orbital along the axis of Vzz holds 1.17 electrons, and the two across it 1.16 each on average. These counts move charge from anions to cations, so they compare only between sites with like neighbours, and to about 0.03 electron. In our tests an imbalance of under 0.2 electron followed the gradient poorly. In a few test crystals an s electron was worth about +3.6 mm/s of shift, and a p electron −0.4.", "The remaining notes are on the crystal's structure and ground state.", "DFT often gives a metal weak moments that the real one lacks, so this one's may not be real."]}, "run_times": {"this_property": ["r²SCAN single point with electric field gradients, 2 runs (32 atoms, spin-polarised): 2.2 min (192 k-points) and 3.3 min (108 k-points) on 16 vCPUs.", "r²SCAN single point (32 atoms, 160 k-points, spin-polarised): 2.6 min on 16 vCPUs (AMD EPYC).", "Together these used 2.2 vCPU-hours."]}}